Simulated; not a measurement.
{"subject": "Diffusion of one Fe adatom on monolayer 1T-PtSe₂", "series": ["Adatoms on monolayer 1T-PtSe₂, in which the adatom changes", "Fe adatoms on free-standing monolayers, in which the monolayer changes"], "substrate": "The cell has Pt₁₆Se₃₂ and one adatom, in 14.74 × 14.74 Å at 60°, and is 18.2 Å high. The sheet is free-standing, with no atom held, and its unstrained r²SCAN+rVV10 lattice constant is 3.684 Å. The clean slab was relaxed in each semilocal method, also from one random shake, which found nothing lower by over 0.02 eV.", "method": {"r²SCAN+rVV10": "Plane-wave PAW in the DFT code, with a cutoff of 570 eV (the middle of a smooth one), 2 × 2 k-points centred on Γ, Gaussian smearing of 0.01 eV extrapolated to zero, and a dipole correction. Spin is collinear, with a free moment. Each site and saddle is converged to 0.03 eV/Å on DFT's own forces, and each saddle's DFT curvature along its path is negative or nearly zero, unless a doubt says otherwise. Forces had an SCF tolerance of 1e-6 eV an atom, which is looser than the default. Each energy had the default, and the program's search for lower electronic states.", "rev-vdW-DF2": "Converged in the same way at its own lattice constant (+0.9%), with a cutoff of 420 eV. Its points began at r²SCAN+rVV10's, and it had no search of its own for other sites or paths.", "PBEsol": "Converged in the same way at its own lattice constant (+0.4%), with a cutoff of 420 eV. Its points began at r²SCAN+rVV10's, and it had no search of its own for other sites or paths.", "HSE06+D3(BJ)": "Single points on r²SCAN+rVV10's structures, at 420 eV, with the search for lower electronic states. D3 has its published weights, under which its coefficients can jump along a path, so the barriers are HSE06's without it. Only each route's highest saddle was repeated.", "search": "The learned potential PET-OMat-S v1.0.0, corrected to this case's 23 r²SCAN+rVV10 points, proposed the structures. From 8 unlike places it found 2 sites and traced 1 path between sites. Exchange with the surface's atoms isn't covered. Every energy here is DFT's, but which sites a saddle joins, and the stability of each point in other directions, rest on that corrected potential.", "left_out": "The energies have no zero-point or thermal part, and no spin–orbit coupling. The cell is neutral, and the surface has no defects but those named."}, "known_errors": ["Against 87 measured barriers on flat faces, mostly of metals, r²SCAN+rVV10's median error is 26% (0.08 eV), more often too high than too low, which misses our mark of 20%. Between cases that share an adatom or a substrate and differ by over 0.1 eV, it has the right order in 169 of 186 pairs, with a mean error of 47% of the mean difference. The measurements have errors too, and those of different laboratories sometimes differ severalfold. Only 9 of them aren't on metals (Ge(001), Si(001), TiO2(110), graphene), and there the median error is 31% (0.09 eV), or 26% in PBEsol.", "Against 26 measured adsorption energies of metal atoms, nearly all on metals, r²SCAN+rVV10's median error is 26% (0.53 eV; always guessing the measured median gives 15%), and it binds too strongly in 21. That misses our mark of 10%.", "A harder search from other starts, begun on another potential, was made for 10 random cases of this sort. It changed 1 of 8 barriers by over 0.03 eV (+0.03 eV), and 1 more had a value in only one of the searches. Rearranged structures are only met by chance, and it met one over 0.1 eV below the usual search's lowest in none of those cases. In one its lowest site was 0.4 eV (15%) higher.", "In 5 random cases on sheets, a wider cell changed barriers by a mean of 0.01 eV (2% of their mean size) and at most 0.02 eV, and adsorption energies by a mean of 0.03 eV (1% of their mean size) and at most 0.08 eV. In 1 case the larger cell gave no barrier."], "meanings": "An adsorption energy is from the clean slab and the free atom, and is negative where the atom binds. A barrier for hopping is the highest saddle on the lowest route that was found from the adatom's lowest site to a copy of it, less that site's energy. A structure counts as rearranged, and not as a site, if an atom of the slab has left its place, or if the adatom lies over 2 Å below where it would touch the slab from above (by covalent radii).", "doubts": ["Some of these results are doubtful; see the notes after them."], "energies_eV": {"barrier for hopping, in the easiest direction": {"r²SCAN+rVV10": 0.444, "rev-vdW-DF2": 0.538, "PBEsol": 0.638, "HSE06": 0.327}, "adsorption energy": {"r²SCAN+rVV10": -2.176, "rev-vdW-DF2": -2.336, "PBEsol": -2.828, "HSE06+D3(BJ)": -1.58}}, "agreement_between_methods": ["The barrier for hopping spans 0.311 eV among these 4 methods, or 64% of their mean size.", "The adsorption energy spans 1.248 eV among these 4 methods, or 56% of their mean size.", "They agree on the sign of each energy that more than one of them gives."], "rates_per_second": {"about": "At 25, 100, 250 and 400 °C, for crossing one copy of that saddle from the site that its barrier counts from, by transition-state theory with no tunnelling or recrossing. Every method takes r²SCAN+rVV10's prefactors, which treat the adatom alone, on a held slab, as a quantum harmonic oscillator. The prefactors haven't been checked against measurements, and an error of 0.1 eV in a barrier changes a rate 49-fold at 25 °C and 5.6-fold at 400 °C.", "hopping, in the easiest direction": {"prefactor": "3.7e12, 3.7e12, 3.7e12, 3.7e12 (from vibrations of 4.2, 4.2 and 5.3 THz at the site, and 4.5 and 5.7 THz across the saddle)", "r²SCAN+rVV10": "1.2e5, 3.7e6, 1.9e8, 1.7e9", "rev-vdW-DF2": "3.0e3, 2.0e5, 2.4e7, 3.4e8", "PBEsol": "6.1e1, 8.9e3, 2.6e6, 6.1e7", "HSE06": "1.1e7, 1.4e8, 2.6e9, 1.3e10", "fastest_over_slowest": "1.8e5, 1.6e4, 9.9e2, 2.1e2"}}, "routes_in_r²SCAN+rVV10": {"barrier for hopping, in the easiest direction": "Routes of this height span the whole plane. On the corrected potential one of them has 2 moves, of 2.1 and 2.1 Å, and advances by (-1.9, -3.2) Å."}, "sites_and_saddles_in_r²SCAN+rVV10": {"lowest site": {"place": "the site above Pt", "nearest_neighbours_A": "3 Se at 2.42, 1 Pt at 2.75", "height_over_the_clean_slab's_outermost_atom_A": 1.27, "most_displaced_atom_of_the_slab": "Pt, by 0.16 Å", "adatom's_Bader_charge_e": 0.65, "adatom's_Hirshfeld_moment_muB": 3.15, "cell's_moment_muB": 3.5, "atoms_around_the_adatom_A": "Fe 0.00 0.00 0.00; Se -1.79 1.03 -1.26; Se 0.00 -2.07 -1.26; Se 1.79 1.03 -1.26; Pt 0.00 0.00 -2.75; Se -3.71 -2.14 -1.26; Se 0.00 4.28 -1.26; Se 3.71 -2.14 -1.26; Pt -1.87 -3.19 -2.59; Pt -1.83 3.22 -2.59; Pt 1.83 3.22 -2.59; Pt -3.70 -0.03 -2.59"}, "saddle of the hop": {"energy_over_the_lowest_site_eV": 0.444, "place": "1.0 Å from the site above a chalcogen of the lower plane", "nearest_neighbours_A": "1 Se at 2.32, 1 Se at 2.35, 1 Pt at 2.93", "height_over_the_clean_slab's_outermost_atom_A": 1.44, "most_displaced_atom_of_the_slab": "Se, by 0.12 Å", "adatom's_Bader_charge_e": 0.63, "adatom's_Hirshfeld_moment_muB": 3.22, "cell's_moment_muB": 3.5, "adatom's_rough_share_of_the_motion_along_the_path": 0.91, "atoms_around_the_adatom_A": "Fe 0.00 0.00 0.00; Se 0.98 -1.60 -1.37; Se -0.94 1.68 -1.35; Pt 0.97 0.60 -2.70; Se -2.70 -1.52 -1.38; Se 2.82 1.67 -1.40; Pt -0.88 -2.60 -2.73; Pt -2.73 0.60 -2.73; Se -0.87 -0.46 -4.04"}, "other site 1": {"energy_over_the_lowest_site_eV": 0.023, "place": "the site above a chalcogen of the lower plane", "nearest_neighbours_A": "3 Se at 2.36", "height_over_the_clean_slab's_outermost_atom_A": 1.02, "most_displaced_atom_of_the_slab": "Se, by 0.15 Å", "adatom's_Bader_charge_e": 0.73, "adatom's_Hirshfeld_moment_muB": 3.16, "cell's_moment_muB": 3.5, "atoms_around_the_adatom_A": "Fe 0.00 0.00 0.00; Se -1.89 -1.09 -0.88; Se 1.89 -1.11 -0.89; Se -0.01 2.19 -0.89; Pt 1.84 1.06 -2.25; Pt -1.86 1.06 -2.25; Pt -0.01 -2.14 -2.25; Se -0.01 -0.01 -3.57"}}, "clean_surface": {"band_edges_on_a_Γ_centred_3x3_mesh_from_the_vacuum_eV": {"r²SCAN+rVV10": [-5.95, -4.36], "HSE06+D3(BJ)": [-6.08, -4.12]}, "the_same_at_the_k_points_of_the_adatom's_runs,_which_can_miss_the_edges": {"r²SCAN+rVV10": [-5.95, -4.35], "HSE06+D3(BJ)": [-6.08, -4.12]}}, "free_atom": {"moment_muB": {"r²SCAN+rVV10": 4.0, "rev-vdW-DF2": 4.0, "PBEsol": 4.0, "HSE06+D3(BJ)": 4.0}}, "notes_on_the_results": {"doubts": ["In r²SCAN+rVV10 the lowest site, saddle of the hop and other site 1 have partly filled or nearly touching levels, so the energy and moment there may depend on the cell and the k-mesh, and no polaron was sought.", "For the lowest site, the program warned in HSE06+D3(BJ) that the state's uneven filling of the k-points may be an artefact of exact exchange.", "In HSE06+D3(BJ) the lowest site and saddle of the hop have partly filled or nearly touching levels, so the energy and moment there may depend on the cell and the k-mesh, and no polaron was sought."]}, "run_times": ["r²SCAN+rVV10 scan of a sheet's lattice constant in the DFT code (3 atoms): 21 s on 8 vCPUs (AMD EPYC).", "r²SCAN+rVV10 relaxation of a clean slab (48 atoms): 189 s on 16 vCPUs (AMD EPYC).", "search for sites and paths on the learned potential PET-OMat-S v1.0.0 (49 atoms): 42 s on 8 vCPUs (AMD EPYC).", "r²SCAN+rVV10 single points that steer the search in the DFT code, 5 runs (49 atoms): 15 to 35 s each on one H100.", "search for sites and paths on the learned potential PET-OMat-S v1.0.0, corrected to the DFT points so far, 3 runs (49 atoms): 53 to 190 s each on 8 vCPUs (AMD EPYC, Intel Xeon).", "r²SCAN+rVV10 points that settle a minimum, and its search for lower states, in the DFT code, 2 runs (49 atoms): 38 to 52 s each on one H100.", "r²SCAN+rVV10 points that settle a saddle, and its search for lower states, in the DFT code (49 atoms): 99 s on one H100.", "r²SCAN+rVV10 single point of a clean slab, with the search for lower states, in the DFT code (48 atoms): 529 s on 16 vCPUs (Intel Xeon).", "r²SCAN+rVV10 states of a free atom in the DFT code (1 atoms): 213 s on 8 vCPUs (AMD EPYC).", "r²SCAN+rVV10 single point of a clean slab, for its band edges, in the DFT code (48 atoms): 19 s on 32 vCPUs (Intel Xeon).", "r²SCAN+rVV10 single points for the adatom's vibrations in the DFT code, 2 runs (49 atoms): 32 to 54 s each on one H100.", "rev-vdW-DF2 scan of a sheet's lattice constant in the DFT code (3 atoms): 20 s on 8 vCPUs (AMD EPYC).", "rev-vdW-DF2 relaxation of a clean slab, 2 runs (48 atoms): 35 to 145 s each on 16 vCPUs (Intel Xeon, Intel Xeon Platinum 8488C).", "rev-vdW-DF2 single point of a clean slab, with the search for lower states, in the DFT code (48 atoms): 95 s on 16 vCPUs (Intel Xeon).", "rev-vdW-DF2 states of a free atom in the DFT code (1 atoms): 234 s on 8 vCPUs (AMD EPYC).", "rev-vdW-DF2 points that settle a saddle, and its search for lower states, in the DFT code (49 atoms): 49 s on one H100.", "rev-vdW-DF2 points that settle a minimum, and its search for lower states, in the DFT code, 2 runs (49 atoms): 47 to 48 s each on one H100.", "PBEsol scan of a sheet's lattice constant in the DFT code (3 atoms): 13 s on 8 vCPUs (AMD EPYC).", "PBEsol relaxation of a clean slab, 2 runs (48 atoms): 21 to 378 s each on 16 vCPUs (AMD EPYC, Intel Xeon).", "PBEsol single point of a clean slab, with the search for lower states, in the DFT code (48 atoms): 104 s on 16 vCPUs (Intel Xeon).", "PBEsol states of a free atom in the DFT code (1 atoms): 20 s on 8 vCPUs (AMD EPYC).", "PBEsol points that settle a saddle, and its search for lower states, in the DFT code (49 atoms): 57 s on one H100.", "PBEsol points that settle a minimum, and its search for lower states, in the DFT code, 2 runs (49 atoms): 52 to 53 s each on one H100.", "HSE06+D3(BJ) single point of a clean slab, with the search for lower states, in the DFT code (48 atoms): 36 s on one H100.", "HSE06+D3(BJ) states of a free atom in the DFT code (1 atoms): 105 s on 8 vCPUs (AMD EPYC 9755).", "HSE06+D3(BJ) single point of a clean slab, for its band edges, in the DFT code (48 atoms): 9 s on one H100.", "HSE06+D3(BJ) single points, with the search for lower states, in the DFT code (49 atoms): 179 s on one H100."]}